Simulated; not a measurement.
{"formula": "Pa4VO10", "space_group": "R-3m", "property": "Bader charges", "method": {"name": "r²SCAN, with Bader's analysis of the density", "program": "our DFT code", "known_error": "In our tests on over 100 crystals, our DFT code's and VASP's mean charges of an element differed by 0.01 e in the median, and by about 0.3 e at most, in perchlorates, where our DFT code's match a calculation with all the electrons."}, "notes": ["Sites are numbered by element in the order of the structure's list, and are given only where an element's atoms differ by 0.05 e or more.", "A Bader charge is not an oxidation state: in a salt it's usually smaller, and in an alloy it also counts how the atoms share the space.", "Our own script averages the atoms' charges, and gives any maximum of the density on a bond between two like atoms of a non-metal or metalloid to those atoms.", "Electrons between the atoms, as in an electride, count as an atom's unless the density has a maximum there.", "The values leave out spin–orbit coupling.", "The remaining notes are on the crystal's structure and ground state.", "Few compounds of Pa have been made, so a missing competing phase is likelier than usual.", "r²SCAN puts the filled 5f levels of protactinium too high and the empty ones too low, which can close a gap, and then makes its magnetic order unreliable.", "Without a U, r²SCAN can turn an insulating oxide or halide with moments into a metal.", "r²SCAN can give a metal moments that are too large, or that the real one lacks, and can choose the wrong order."], "caution": "The crystal's structure or ground state is in some doubt; see the notes after the results.", "values": {"mean_charges_e": {"Pa": 2.78, "V": 1.88, "O": -1.3}, "charges_of_unlike_sites_e": {"Pa1": 2.71, "Pa2": 2.85, "O1": -1.29, "O2": -1.34, "O3": -1.32, "O4": -1.21, "O5": -1.34}, "mean_basin_volumes_Å3": {"Pa": 15.8, "V": 9.0, "O": 11.8}}, "structure": {"cell": {"a": 3.833, "c": 44.876}, "sites": [["Pa", "6c", 0, 0, 0.2018], ["Pa", "6c", 0, 0, 0.3941], ["V", "3a", 0, 0, 0], ["O", "6c", 0, 0, 0.046], ["O", "6c", 0, 0, 0.1492], ["O", "6c", 0, 0, 0.2545], ["O", "6c", 0, 0, 0.3473], ["O", "6c", 0, 0, 0.4477]], "relaxed_in": "r²SCAN", "starting_structure": "a calculated one from the Alexandria database"}, "ground_state": {"method": "r²SCAN", "program": "our DFT code", "energy_above_hull_meV_per_atom": 66, "magnetic_order": "ferrimagnetic", "kind_of_order_is_decided_in_this_method": false}, "notes_on_the_results": {"notes": ["The remaining notes are on the crystal's structure and ground state.", "The magnetic order is undecided, since the lowest states are too close to rank with confidence.", "A distortion to a lower symmetry strains the crystal by up to 0.2%, which is averaged out in the structure that is given.", "Spin–orbit coupling takes the ground state's density of states at the Fermi level from 0.60 to 0.74 per eV per atom."]}, "run_times": {"this_property": ["Our DFT code, r²SCAN single point with Bader charges (30 atoms, 240 k-points, spin-polarised): 4.5 min on 16 vCPUs (Intel Xeon)."]}}